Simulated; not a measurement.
{"formula": "KCrF4", "space_group": "Cmcm", "property": "relaxed structure and formation energy", "method": {"name": "r²SCAN+U (U = 1 eV on Cr)", "program": "dft", "known_error": "On oxides and halides with a U in our tests, it missed measured formation enthalpies by 0.03 eV per atom and volumes by 1% on average. Its competing phases and elements may have used any of our builds. Put on one zero, their energies agreed within 0.13 meV per atom in nine of ten, but about one magnetic run in fifty ended in another state."}, "notes": ["A learned potential took the relaxation's first steps, and DFT finished it. No distortion of lower symmetry was looked for, except any that an order of spins or orbitals brings, so the crystal may be unstable against one.", "The hull is built from a list of measured and predicted phases of these elements, in the same method. Most of those were relaxed by a learned potential and then loosely by DFT, which in a few left the potential's cell as it was.", "The energies of the metals with a U, and of O₂, F₂ and Cl₂, each have a shift that is fitted to measured formation enthalpies.", "In our tests on fluorides of Cr and Co, the method favoured the metal's higher valence by about 0.2 eV per metal atom, which bears on the energy above the hull.", "A label such as F1 counts that element's sites, in the structure's order.", "The formation energy is relative to bcc K, Cr's fitted energy and F₂'s fitted energy.", "Its gap is called direct or indirect in the zone of the magnetic cell, which is twice as large as the crystal's primitive cell and folds its bands.", "In our tests on five chlorides and bromides, the gap in r²SCAN with a U was up to 1.5 eV too narrow. We have tested no fluoride, whose gap may be several eV too narrow.", "r²SCAN+U can choose the wrong magnetic order, or give one to a crystal that really has none."], "caution": "Some of these results are doubtful; see the notes after them.", "structure": {"cell": {"a": 3.867, "b": 12.294, "c": 7.519}, "sites": [["K", "4c", 0, 0.2697, 0.25], ["Cr", "4a", 0, 0, 0], ["F", "4b", 0, 0.5, 0], ["F", "4c", 0, 0.0374, 0.25], ["F", "8f", 0, 0.1496, 0.5494]], "relaxed_in": "r²SCAN+U (U = 1 eV on Cr)", "before_relaxation": {"source": "a calculated one from the Open Quantum Materials Database", "space_group": "Cmcm", "cell": {"a": 3.847, "b": 11.626, "c": 7.448}, "sites": [["K", "4c", 0, 0.2715, 0.25], ["Cr", "4a", 0, 0, 0], ["F", "4b", 0, 0.5, 0], ["F", "4c", 0, 0.0445, 0.25], ["F", "8f", 0, 0.1571, 0.5543]]}}, "values": {"formation_energy_eV_per_atom": -3.11, "energy_above_hull_meV_per_atom": 0, "band_gap_eV": 3.16, "gap_is_direct": true, "least_direct_gap_eV": 3.16, "density_g_per_cm3": 3.11, "volume_Å3_per_atom": 14.89, "magnetic_order": "antiferromagnetic", "kind_of_order_is_decided_in_this_method": true, "net_moment_μB_per_formula_unit": 0.0, "dimensions_of_bonding": 3, "is_polar": false, "nearest_neighbours_Å": {"Cr–F": 1.88, "K–F": 2.65}, "neighbours": {"K": "7 F (4 at 2.65, 2 at 2.69 and 1 at 2.86 Å) [2 more F at 3.40 Å]", "Cr": "6 F (2 at 1.88 and 4 at 1.93 Å) [CrF₆ octahedron]", "F1": "2 Cr at 1.93 Å (180° apart)", "F2": "2 Cr at 1.93 Å (153° apart) and 1 K at 2.86 Å", "F3": "1 Cr at 1.88 Å and 3 K (2 at 2.65 and 1 at 2.69 Å)"}, "shortest_distances_of_other_pairs_Å": {"Cr–Cr": 3.76, "K–Cr": 3.81, "K–K": 3.87}, "lowest_mixture_of_other_formulas": [{"formula": "K2CrF5", "space_group": "Pnma", "share_of_atoms": 0.667, "formation_energy_eV_per_atom": -3.136, "structure_is_by_analogy": true}, {"formula": "CrF3", "space_group": "R-3c", "share_of_atoms": 0.333, "formation_energy_eV_per_atom": -3.044, "structure_is_from": "the Materials Project"}], "energy_above_that_mixture_meV_per_atom": -5}, "notes_on_the_results": {"notes": ["Through its 6 F, Cr shares corners with 4 Cr (Cr–F–Cr 153 to 180°). That count leaves out K.", "Another structure of this formula, one from the Materials Project in space group Pnma, lies 2 meV per atom below the crystal, which counts as a tie, and has nearly the same volume.", "Occupations of the d shells' natural orbitals, out of 1 for each spin, with U = 1 eV on Cr: Cr, majority 0.97 × 3, 0.26, 0.21 and minority 0.21, 0.17, 0.10, 0.09, 0.08."]}, "run_times": {"relaxation_and_ground_state": ["The learned potential PET-OMat, first guess at the structure, which DFT may not use (12 atoms): 11 s on 4 vCPUs (AMD EPYC).", "r²SCAN+U single point, 10 runs (spin-polarised): from 7 s (12 atoms, 48 k-points, light settings) to 25 s (24 atoms, 24 k-points, light settings) on 4 vCPUs, summing to 2.4 min.", "r²SCAN+U single point, 3 runs (spin-polarised): from 10 s (12 atoms, 240 k-points) to 25 s (24 atoms, 150 k-points) on 16 vCPUs (Intel Xeon), summing to 53 s.", "r²SCAN+U relaxation, 2 runs (spin-polarised): 8 s (12 atoms, 48 k-points, 6 steps) and 20 s (24 atoms, 150 k-points, 4 steps) on 16 vCPUs (AMD EPYC).", "r²SCAN+U single point (12 atoms, 48 k-points, light settings): 8 s on 4 vCPUs (AMD EPYC).", "r²SCAN+U single point with band energies, 3 runs (24 atoms, 150 k-points, spin-polarised): from 12 s (bands at 11 k-points) to 61 s (bands at 44 k-points) on 16 vCPUs, summing to 2.1 min.", "Together these used 67 vCPU-minutes."]}}